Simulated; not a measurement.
{"formula": "CaAg2GeS4", "space_group": "I222", "property": "spin–orbit splittings at the band edges", "method": {"name": "r²SCAN with spin–orbit coupling", "program": "dft", "known_error": "In our tests on 11 semiconductors with no atom heavier than tellurium, r²SCAN's split-off energies were typically 5% under the measured ones (in Carrier and Wei, arXiv:cond-mat/0403409), while its gaps are usually too narrow, and its spin splittings have had only one test against measurement (Sakano et al., arXiv:1205.3005)."}, "notes": ["The bands, and so the gap, were made self-consistent with spin–orbit coupling, with no atom moved.", "Coordinates of k are in the reciprocal axes of the conventional cell.", "The remaining notes are on the crystal's structure and ground state.", "r²SCAN puts Cu's and Ag's filled d levels too high, so such a compound's gap is typically 0.6 to 1.1 eV too narrow, and can close."], "caution": "Some of these results are doubtful; see the notes after them.", "values": {"r²SCAN_gap_without_the_coupling_eV": 0.67, "r²SCAN_gap_with_the_coupling_eV": 0.67, "valence_top_at": "zone-boundary point k = (0, 0, 1)", "conduction_bottom_at": "Γ", "valence_spin_splitting_meV": 0, "valence_spin_splitting_coefficient_α_eV_Å": 0.05, "conduction_spin_splitting_meV": 0, "conduction_spin_splitting_coefficient_α_eV_Å": "under 0.05"}, "structure": {"cell": {"a": 6.842, "b": 7.147, "c": 7.164}, "sites": [["Ag", "4g", 0, 0.2914, 0], ["Ca", "2b", 0.5, 0, 0], ["Ge", "2c", 0, 0, 0.5], ["S", "8k", 0.1866, 0.1817, 0.3225]], "relaxed_in": "r²SCAN", "starting_structure": "a calculated one, made by putting other elements into a structure from the Materials Project or the Crystallography Open Database and relaxing it with the learned potential PET-OMat"}, "ground_state": {"method": "r²SCAN", "program": "dft", "energy_above_hull_meV_per_atom": 33, "magnetic_order": "none"}, "notes_on_the_results": {"notes": ["r²SCAN's gap with the coupling, 0.67 eV, is well under HSE06's with spin–orbit coupling, 1.24, which can make the spin splittings many times too large.", "Without the coupling, neither edge is a threefold level that lies clear of the other bands, so no split-off energy is given.", "Spins at the valence edge: the band's two branches lie within 1 meV of each other. Near the zone-boundary point k = (0, 0, 1) they part by 2αk, with a linear coefficient α of 0.05 eV Å along [0 1 0], under 0.05 along [0 0 1], and next to nothing at right angles to both. The spins point towards the point or away from it, in a radial pattern, one way where k lies along [0 1 0] and the other way where it lies across that. Their component along any one axis makes up at most 76% of their squared length, with each direction of k weighted by its splitting squared. Rashba's pattern makes up 0% of the spins' squared length, with the same weights.", "Spins at the conduction edge: the band's two branches lie within 1 meV of each other. Near Γ they have no splitting that is linear in k, or one with a coefficient under 0.05 eV Å. The fit gives about 0.010, which is too small to be resolved here."]}, "run_times": {"this_property": ["r²SCAN+SOC single point with band energies (8 atoms, 108 k-points, with a search for the band edges over many further k-points): 26 s on 16 vCPUs (AMD EPYC)."]}}